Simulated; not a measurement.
{"series": "Ions by the loss of X from Re(O)X, in the gas", "what_changes": "the ligand X", "about": "These values are gathered from the members' own records, and the series may have further members that aren't given here. A pair of members is compared in the methods that have both. The methods disagree on it if two put it in opposite orders, each by more than any stated margin, and it's otherwise too close to tell if one is within that margin. Signs are counted likewise. A percentage is null where the mean size is within the margin. Agreement between methods doesn't show that they're right.", "quantities": [{"quantity": "the threshold at 0 K of dissociative attachment, with the electron on what is lost, in eV", "methods_and_checks": ["A threshold is the least energy that an electron has to bring for the parts at rest, with no barrier or resonance calculated, and a negative one means that the step gives out energy. Single points in PySCF, in a triple-zeta basis with diffuse functions (quadruple zeta for CCSD(T)), on ωB97X-D3(BJ) structures, with a shared spin–orbit shift and, unless the value is vertical, zero-point energy. A member may never have been made. Each ion has the lowest form that any start reached. Other isomers weren't searched for, and may lie lower. Thresholds of attachment aren't checked against measurements."], "members": [{"member": "e⁻ + Re(O)H → ReO + H⁻ (X = H)", "note": "The methods disagree on the spin of Re(O)H: the quintet is lower in PBE0-D3(BJ) and r²SCAN-D4, by up to 0.09 eV. The relaxed Re(O)H is taken as the triplet in every method. The methods disagree on the spin of ReO: the doublet is lower in r²SCAN-D4, by up to 0.04 eV. The relaxed ReO is taken as the quartet in every method. Its own record has more doubts.", "ωB97M-V": 2.33, "PBE0-D3(BJ)": 2.51, "B2GP-PLYP-D3(BJ)": 2.59, "CCSD(T)": 2.33}, {"member": "e⁻ + Re(O)Me → ReO + CH3⁻ (X = Me)", "note": "The methods disagree on the spin of ReO: the doublet is lower in r²SCAN-D4, by up to 0.04 eV. The relaxed ReO is taken as the quartet in every method. The methods disagree on the spin of ReO: the sextet is lower in PBE0-D3(BJ) and r²SCAN-D4, by up to 0.15 eV. The relaxed ReO is taken as the quartet in every method. Its own record has more doubts.", "ωB97M-V": 3.11, "PBE0-D3(BJ)": 3.3, "B2GP-PLYP-D3(BJ)": 3.27, "CCSD(T)": 3.01}, {"member": "e⁻ + ReOF → ReO + F⁻ (X = F)", "note": "The methods disagree on the spin of ReO: the doublet is lower in r²SCAN-D4, by up to 0.04 eV. The relaxed ReO is taken as the quartet in every method. The methods disagree on the spin of ReO: the sextet is lower in PBE0-D3(BJ) and r²SCAN-D4, by up to 0.15 eV. The relaxed ReO is taken as the quartet in every method. Its own record has more doubts."}, {"member": "e⁻ + ReOCl → ReO + Cl⁻ (X = Cl)", "note": "The methods disagree on the spin of ReO: the doublet is lower in r²SCAN-D4, by up to 0.04 eV. The relaxed ReO is taken as the quartet in every method. The methods disagree on the spin of ReO: the sextet is lower in PBE0-D3(BJ) and r²SCAN-D4, by up to 0.15 eV. The relaxed ReO is taken as the quartet in every method. Its own record has more doubts."}, {"member": "e⁻ + ReOBr → ReO + Br⁻ (X = Br)", "note": "The methods disagree on the spin of ReO: the doublet is lower in r²SCAN-D4, by up to 0.04 eV. The relaxed ReO is taken as the quartet in every method. The methods disagree on the spin of ReO: the sextet is lower in PBE0-D3(BJ) and r²SCAN-D4, by up to 0.15 eV. The relaxed ReO is taken as the quartet in every method. Its own record has more doubts."}, {"member": "e⁻ + ReO(NH2) → ReO + NH2⁻ (X = NH2, amido)", "note": "The methods disagree on the spin of ReO: the doublet is lower in r²SCAN-D4, by up to 0.04 eV. The relaxed ReO is taken as the quartet in every method. The methods disagree on the spin of ReO: the sextet is lower in PBE0-D3(BJ) and r²SCAN-D4, by up to 0.15 eV. The relaxed ReO is taken as the quartet in every method. Its own record has more doubts.", "ωB97M-V": 3.54, "PBE0-D3(BJ)": 3.71, "r²SCAN-D4": 3.78, "B2GP-PLYP-D3(BJ)": 3.63, "CCSD(T)": 3.39}, {"member": "e⁻ + ReO(NMe2) → ReO + NMe2⁻ (X = NMe2, dimethylamido)", "note": "The methods disagree on the spin of ReO: the doublet is lower in r²SCAN-D4, by up to 0.04 eV. The relaxed ReO is taken as the quartet in every method. The methods disagree on the spin of ReO: the sextet is lower in PBE0-D3(BJ) and r²SCAN-D4, by up to 0.15 eV. The relaxed ReO is taken as the quartet in every method. Its own record has more doubts.", "ωB97M-V": 3.4, "PBE0-D3(BJ)": 3.55, "r²SCAN-D4": 3.62, "B2GP-PLYP-D3(BJ)": 3.65, "CCSD(T)": 3.38}, {"member": "e⁻ + ReO(OH) → ReO + OH⁻ (X = OH, hydroxo)", "note": "The methods disagree on the spin of ReO: the doublet is lower in r²SCAN-D4, by up to 0.04 eV. The relaxed ReO is taken as the quartet in every method. The methods disagree on the spin of ReO: the sextet is lower in PBE0-D3(BJ) and r²SCAN-D4, by up to 0.15 eV. The relaxed ReO is taken as the quartet in every method. Its own record has more doubts."}, {"member": "e⁻ + ReO(OMe) → ReO + OCH3⁻ (X = OMe, methoxo)", "note": "The methods disagree on the spin of ReO: the doublet is lower in r²SCAN-D4, by up to 0.04 eV. The relaxed ReO is taken as the quartet in every method. The methods disagree on the spin of ReO: the sextet is lower in PBE0-D3(BJ) and r²SCAN-D4, by up to 0.15 eV. The relaxed ReO is taken as the quartet in every method. Its own record has more doubts.", "ωB97M-V": 3.16, "PBE0-D3(BJ)": 3.21, "r²SCAN-D4": 3.31, "B2GP-PLYP-D3(BJ)": 3.3, "CCSD(T)": 3.09}]}, {"quantity": "the threshold at 0 K of dissociative ionisation, in eV", "methods_and_checks": ["A threshold is the least energy that an electron has to bring for the parts at rest, with no barrier or resonance calculated, and a negative one means that the step gives out energy. Single points in PySCF, in a triple-zeta basis with diffuse functions (quadruple zeta for CCSD(T)), on ωB97X-D3(BJ) structures, with a shared spin–orbit shift and, unless the value is vertical, zero-point energy. A member may never have been made. Each ion has the lowest form that any start reached. Other isomers weren't searched for, and may lie lower. The check that follows covers only the members that are marked as within it. On 16 measured thresholds of dissociative ionisation (of halomethanes, three hydrides and three carbonyls), ωB97M-V is off by a mean of 0.25 eV (2.1%), which passes the limit of 3% that was set beforehand, as do its trends."], "members": [{"member": "e⁻ + Re(O)H → ReO⁺ + H + 2 e⁻ (X = H)", "note": "The methods disagree on the spin of Re(O)H: the quintet is lower in PBE0-D3(BJ) and r²SCAN-D4, by up to 0.09 eV. The relaxed Re(O)H is taken as the triplet in every method. The methods disagree on the spin of ReO⁺: the triplet is lower in B2GP-PLYP-D3(BJ), by up to 0.37 eV. The relaxed ReO⁺ is taken as the quintet in every method. Its own record has more doubts.", "ωB97M-V": 11.87, "PBE0-D3(BJ)": 11.59, "r²SCAN-D4": 11.71, "B2GP-PLYP-D3(BJ)": 12.02, "CCSD(T)": 11.69}, {"member": "e⁻ + Re(O)Me → ReO⁺ + CH3 + 2 e⁻ (X = Me)", "note": "The methods disagree on the spin of ReO⁺: the triplet is lower in B2GP-PLYP-D3(BJ), by up to 0.37 eV. The relaxed ReO⁺ is taken as the quintet in every method. The methods disagree on the spin of ReO⁺: the singlet is lower in B2GP-PLYP-D3(BJ), by up to 0.14 eV. The relaxed ReO⁺ is taken as the quintet in every method.", "ωB97M-V": 11.93, "PBE0-D3(BJ)": 11.71, "r²SCAN-D4": 11.68, "B2GP-PLYP-D3(BJ)": 12.13, "CCSD(T)": 11.69}, {"member": "e⁻ + ReOF → ReO⁺ + F + 2 e⁻ (X = F)", "note": "The methods disagree on the spin of ReO⁺: the triplet is lower in B2GP-PLYP-D3(BJ), by up to 0.37 eV. The relaxed ReO⁺ is taken as the quintet in every method. The methods disagree on the spin of ReO⁺: the singlet is lower in B2GP-PLYP-D3(BJ), by up to 0.14 eV. The relaxed ReO⁺ is taken as the quintet in every method.", "ωB97M-V": 14.51, "PBE0-D3(BJ)": 14.19, "r²SCAN-D4": 14.43, "B2GP-PLYP-D3(BJ)": 14.65, "CCSD(T)": 14.27}, {"member": "e⁻ + ReOCl → ReO⁺ + Cl + 2 e⁻ (X = Cl)", "note": "The methods disagree on the spin of ReO⁺: the triplet is lower in B2GP-PLYP-D3(BJ), by up to 0.37 eV. The relaxed ReO⁺ is taken as the quintet in every method. The methods disagree on the spin of ReO⁺: the singlet is lower in B2GP-PLYP-D3(BJ), by up to 0.14 eV. The relaxed ReO⁺ is taken as the quintet in every method.", "ωB97M-V": 13.35, "PBE0-D3(BJ)": 13.16, "r²SCAN-D4": 13.31, "B2GP-PLYP-D3(BJ)": 13.58, "CCSD(T)": 13.13}, {"member": "e⁻ + ReOBr → ReO⁺ + Br + 2 e⁻ (X = Br)", "note": "The methods disagree on the spin of ReO⁺: the triplet is lower in B2GP-PLYP-D3(BJ), by up to 0.37 eV. The relaxed ReO⁺ is taken as the quintet in every method. The methods disagree on the spin of ReO⁺: the singlet is lower in B2GP-PLYP-D3(BJ), by up to 0.14 eV. The relaxed ReO⁺ is taken as the quintet in every method.", "ωB97M-V": 12.62, "PBE0-D3(BJ)": 12.54, "r²SCAN-D4": 12.69, "B2GP-PLYP-D3(BJ)": 12.99, "CCSD(T)": 12.49}, {"member": "e⁻ + ReO(NH2) → ReO⁺ + NH2 + 2 e⁻ (X = NH2, amido)", "note": "The methods disagree on the spin of ReO⁺: the triplet is lower in B2GP-PLYP-D3(BJ), by up to 0.37 eV. The relaxed ReO⁺ is taken as the quintet in every method. The methods disagree on the spin of ReO⁺: the singlet is lower in B2GP-PLYP-D3(BJ), by up to 0.14 eV. The relaxed ReO⁺ is taken as the quintet in every method.", "ωB97M-V": 12.83, "PBE0-D3(BJ)": 12.57, "r²SCAN-D4": 12.62, "B2GP-PLYP-D3(BJ)": 13.03, "CCSD(T)": 12.58}, {"member": "e⁻ + ReO(NMe2) → ReO⁺ + NMe2 + 2 e⁻ (X = NMe2, dimethylamido)", "note": "The methods disagree on the spin of ReO⁺: the triplet is lower in B2GP-PLYP-D3(BJ), by up to 0.37 eV. The relaxed ReO⁺ is taken as the quintet in every method. The methods disagree on the spin of ReO⁺: the singlet is lower in B2GP-PLYP-D3(BJ), by up to 0.14 eV. The relaxed ReO⁺ is taken as the quintet in every method.", "ωB97M-V": 12.5, "PBE0-D3(BJ)": 12.28, "r²SCAN-D4": 12.34, "B2GP-PLYP-D3(BJ)": 12.87, "CCSD(T)": 12.38}, {"member": "e⁻ + ReO(OH) → ReO⁺ + OH + 2 e⁻ (X = OH, hydroxo)", "note": "The methods disagree on the spin of ReO⁺: the triplet is lower in B2GP-PLYP-D3(BJ), by up to 0.37 eV. The relaxed ReO⁺ is taken as the quintet in every method. The methods disagree on the spin of ReO⁺: the singlet is lower in B2GP-PLYP-D3(BJ), by up to 0.14 eV. The relaxed ReO⁺ is taken as the quintet in every method.", "ωB97M-V": 13.66, "PBE0-D3(BJ)": 13.34, "r²SCAN-D4": 13.48, "B2GP-PLYP-D3(BJ)": 13.84, "CCSD(T)": 13.43}, {"member": "e⁻ + ReO(OMe) → ReO⁺ + OCH3 + 2 e⁻ (X = OMe, methoxo)", "note": "The methods disagree on the spin of ReO⁺: the triplet is lower in B2GP-PLYP-D3(BJ), by up to 0.37 eV. The relaxed ReO⁺ is taken as the quintet in every method. The methods disagree on the spin of ReO⁺: the singlet is lower in B2GP-PLYP-D3(BJ), by up to 0.14 eV. The relaxed ReO⁺ is taken as the quintet in every method.", "ωB97M-V": 13.23, "PBE0-D3(BJ)": 12.9, "r²SCAN-D4": 13.0, "B2GP-PLYP-D3(BJ)": 13.54, "CCSD(T)": 13.09}], "agreement": {"margin": 0.05, "all methods": {"on_each_member's_sign": {"agree": 9, "disagree": 0}, "on_each_pair's_order": {"agree": 33, "too_close_to_tell": 2}}, "PBE0-D3(BJ) against ωB97M-V": {"on_each_member's_sign": {"agree": 9, "disagree": 0}, "on_each_pair's_order": {"agree": 35, "disagree": 0}, "mean_difference": -0.247, "mean_absolute_difference_as_percent_of_the_mean_size": 1.9, "mean_absolute_difference_in_changes_between_members_as_percent_of_their_mean_size": 9.1}, "r²SCAN-D4 against ωB97M-V": {"on_each_member's_sign": {"agree": 9, "disagree": 0}, "on_each_pair's_order": {"agree": 34}, "mean_difference": -0.138, "mean_absolute_difference_as_percent_of_the_mean_size": 1.2, "mean_absolute_difference_in_changes_between_members_as_percent_of_their_mean_size": 11.8}, "B2GP-PLYP-D3(BJ) against ωB97M-V": {"on_each_member's_sign": {"agree": 9, "disagree": 0}, "on_each_pair's_order": {"agree": 34, "disagree": 0, "too_close_to_tell": 2}, "mean_difference": 0.239, "mean_absolute_difference_as_percent_of_the_mean_size": 1.8, "mean_absolute_difference_in_changes_between_members_as_percent_of_their_mean_size": 10.4}, "CCSD(T) against ωB97M-V": {"on_each_member's_sign": {"agree": 9, "disagree": 0}, "on_each_pair's_order": {"agree": 34, "disagree": 0, "too_close_to_tell": 2}, "mean_difference": -0.194, "mean_absolute_difference_as_percent_of_the_mean_size": 1.5, "mean_absolute_difference_in_changes_between_members_as_percent_of_their_mean_size": 6.1}}}, {"quantity": "the threshold at 0 K of dissociative attachment, with the electron on what remains, in eV", "methods_and_checks": ["A threshold is the least energy that an electron has to bring for the parts at rest, with no barrier or resonance calculated, and a negative one means that the step gives out energy. Single points in PySCF, in a triple-zeta basis with diffuse functions (quadruple zeta for CCSD(T)), on ωB97X-D3(BJ) structures, with a shared spin–orbit shift and, unless the value is vertical, zero-point energy. A member may never have been made. Each ion has the lowest form that any start reached. Other isomers weren't searched for, and may lie lower. Thresholds of attachment aren't checked against measurements."], "members": [{"member": "e⁻ + Re(O)H → ReO⁻ + H (X = H)", "note": "The methods disagree on the spin of Re(O)H: the quintet is lower in PBE0-D3(BJ) and r²SCAN-D4, by up to 0.09 eV. The relaxed Re(O)H is taken as the triplet in every method.", "ωB97M-V": 1.65, "PBE0-D3(BJ)": 1.68, "r²SCAN-D4": 1.88, "B2GP-PLYP-D3(BJ)": 1.78, "CCSD(T)": 1.66}, {"member": "e⁻ + Re(O)Me → ReO⁻ + CH3 (X = Me)", "ωB97M-V": 1.71, "PBE0-D3(BJ)": 1.81, "r²SCAN-D4": 1.85, "B2GP-PLYP-D3(BJ)": 1.89, "CCSD(T)": 1.67}, {"member": "e⁻ + ReOF → ReO⁻ + F (X = F)", "ωB97M-V": 4.28, "PBE0-D3(BJ)": 4.28, "r²SCAN-D4": 4.6, "B2GP-PLYP-D3(BJ)": 4.41, "CCSD(T)": 4.25}, {"member": "e⁻ + ReOCl → ReO⁻ + Cl (X = Cl)", "ωB97M-V": 3.12, "PBE0-D3(BJ)": 3.26, "r²SCAN-D4": 3.47, "B2GP-PLYP-D3(BJ)": 3.34, "CCSD(T)": 3.1}, {"member": "e⁻ + ReOBr → ReO⁻ + Br (X = Br)", "ωB97M-V": 2.39, "PBE0-D3(BJ)": 2.63, "r²SCAN-D4": 2.85, "B2GP-PLYP-D3(BJ)": 2.75}, {"member": "e⁻ + ReO(NH2) → ReO⁻ + NH2 (X = NH2, amido)", "ωB97M-V": 2.6, "PBE0-D3(BJ)": 2.67, "r²SCAN-D4": 2.78, "B2GP-PLYP-D3(BJ)": 2.79}, {"member": "e⁻ + ReO(NMe2) → ReO⁻ + NMe2 (X = NMe2, dimethylamido)", "ωB97M-V": 2.27, "PBE0-D3(BJ)": 2.38, "r²SCAN-D4": 2.5, "B2GP-PLYP-D3(BJ)": 2.63, "CCSD(T)": 2.36}, {"member": "e⁻ + ReO(OH) → ReO⁻ + OH (X = OH, hydroxo)", "ωB97M-V": 3.43, "PBE0-D3(BJ)": 3.44, "r²SCAN-D4": 3.64, "B2GP-PLYP-D3(BJ)": 3.6, "CCSD(T)": 3.4}, {"member": "e⁻ + ReO(OMe) → ReO⁻ + OCH3 (X = OMe, methoxo)", "ωB97M-V": 3.0, "PBE0-D3(BJ)": 2.99, "r²SCAN-D4": 3.16, "B2GP-PLYP-D3(BJ)": 3.3, "CCSD(T)": 3.06}]}]}